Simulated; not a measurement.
{"step": "Al(C2H5)(EtCp)* → Al(C2H5)* + (EtCp)*", "abbreviations": {"EtCp": "ethylcyclopentadienyl, C7H9"}, "face": "RuAl(100)", "about": "Part of a network of reactions for the thermal atomic layer deposition of RuAl on itself. The slab was cut from the crystal at rev-vdW-DF2's lattice (a = 2.993 Å), and is 8.8 Å thick, with its lowest 57% of atoms held and Al outermost. In rev-vdW-DF2 it had the lowest surface energy of 8 endings of 5 low-index faces that aren't polar, each in its smallest cell, at chemical potentials midway between those of the film's equilibria with its two neighbouring solids. In rev-vdW-DF2's tests of this slab with Cl, CO and an adatom, a finer k-mesh than the energies' moved an energy of adsorption by up to 0.02 eV (0.9%), a wider cell (where the site was the same) by 0.02 eV (0.9%), and more held layers by 0.02 eV (1.2%), where the percentages are of those energies' mean size.", "method": "Plane-wave PAW DFT in our DFT code. rev-vdW-DF2 made the structures and vibrations, from starts that learned potentials proposed, and r²SCAN+rVV10, optB88-vdW and RPBE are single points on those structures. optB88-vdW is close kin to rev-vdW-DF2, so their agreement shows little, and RPBE has no dispersion, so it binds large fragments too weakly. A star marks what is adsorbed. Each fragment is alone in its cell on a clean face, where a film that grows is crowded and rough. Energies are electronic, with no zero-point energy unless they say so. The slab is Al72Ru54, with its lowest 72 atoms held, in a cell of 1.61 nm² by 27.5 Å, with a dipole correction. Its k-mesh is 2×2 shifted for structures and 3×3 for energies, which are extrapolated from a Gaussian smearing of 0.2 eV. Each energy had a search for lower electronic states. rev-vdW-DF2's also tested for a magnet, and the other methods have spin only where it found one. Wavenumbers are with the slab held still, so by the reduced mass the stretch of a bond to one of its atoms is too low, by up to about half where that atom is much the lighter. Reactants and products are each at their lowest found, and apart, from runs that aren't among those timed here. Atoms count as bonded within 1.22 times the sum of their covalent radii plus 0.1 Å, and hollows of different stacking aren't told apart.", "search": "The learned potential PET-MAD began 32 scans, and refined the lowest, which it also tried at 24 other places. Another learned potential climbed from 32 copies of the lowest tops. DFT tried 4 of the lowest paths, and a lower one may exist. Moves between sites and conformers are taken to be faster than the step. One calculator jumped between all these structures, which is the likely cause of any warning on its trajectory's energy.", "known_errors": ["Against 15 barriers of small molecules on Ru, Rh, Ir and NiAl, derived from measurements (three are those of functionals that match molecular beams, one of them RPBE), the mean absolute error was 0.41 eV (46% of the mean size) in rev-vdW-DF2, 0.50 (55%) in r²SCAN+rVV10, 0.35 (39%) in optB88-vdW and 0.16 (18%) in RPBE. On average rev-vdW-DF2 put the 7 from the gas 0.56 eV (77%) too low, the 5 splittings on the surface 0.29 eV (31%) too low and the 3 recombinations 0.28 eV (22%) too high. In rev-vdW-DF2, 29 differences between them of over 0.2 eV (0.87 on average) were 58% off, and 86% had the right sign. So rev-vdW-DF2 missed our pass mark (0.2 eV and 25%, with differences under 50% off and 85% right in sign). RPBE met it. Trends between faces are barely tested. No measured case had a halogen, a precursor or a large ligand, or was on Mo or a silicide.", "In all 26 whole reactions that were checked against tabulated enthalpies (of metal halides, carbonyls and RuO₄), all four methods put the way from the gaseous precursor to the film too far uphill, by a mean 1.6 to 1.9 eV a molecule (47% to 57% of the mean size). Their spread doesn't show this error, and how it's shared among the steps is unknown.", "A random 162 steps were searched again on PET-MAD alone, about three times as hard and from another seed. In rev-vdW-DF2 its top was over 0.1 eV lower (about 14% of a typical barrier) in 24, and that much higher in 11. Only 10 of the lower ones were converged saddles that lead to the products, and those were at most 0.5 eV lower.", "As a test of the program alone, VASP made r²SCAN+rVV10 single points on the same structures for 1099 steps of smaller fragments without spin. Its barriers differed from our DFT code's by a mean 0.004 eV (0.6% of their mean size), and by at most 0.03."], "outcome": "The top is a saddle that was converged on DFT's forces, with a negative curvature along its mode. DFT relaxations from its two sides gave the structures before and after it. Those could stop at 0.05 eV/Å, so either may be a shelf and no true minimum.", "top_above_the_reactants_eV": {"rev-vdW-DF2": 0.61, "r²SCAN+rVV10": 0.72, "optB88-vdW": 0.62, "RPBE": 0.45, "range": "0.27 eV, 45% of their mean size (0.11 eV without RPBE)"}, "reaction_energy_eV": {"rev-vdW-DF2": 0.29, "r²SCAN+rVV10": 0.5, "optB88-vdW": 0.29, "RPBE": 0.08, "range": "0.42 eV, 145% of their mean size (0.21 eV without RPBE)", "signs": "agree"}, "rates": {"about": "By transition-state theory, at kT/h over the highest in free energy of the top and the two sides, with no tunnelling, diffusion or count of equivalent paths. Where two fragments meet, a constant is per site, and is to be multiplied by both coverages. The adsorbate's atoms vibrate harmonically on a rigid slab, with imaginary modes and those under 50 cm⁻¹ raised to that, which understates the entropy of what is loosely bound.", "°C": [200, 300, 400], "forward": {"rev-vdW-DF2_zero_point_change_to_the_top_eV": -0.02, "rev-vdW-DF2_prefactor_over_the_top_at_300_°C_per_s": "4.9e+13", "log10_rate_constant_per_s": {"rev-vdW-DF2": [7.3, 8.5, 9.3], "r²SCAN+rVV10": [6.2, 7.6, 8.5], "optB88-vdW": [7.2, 8.4, 9.3], "RPBE": [9.0, 9.9, 10.5], "range": [2.8, 2.3, 2.0], "range_without_RPBE": [1.1, 0.9, 0.8]}}, "backward": {"rev-vdW-DF2_zero_point_change_to_the_top_eV": -0.01, "rev-vdW-DF2_prefactor_over_the_top_at_300_°C_per_s": "2.0e+12", "log10_rate_constant_per_s": {"rev-vdW-DF2": [9.0, 9.6, 10.0], "r²SCAN+rVV10": [10.1, 10.5, 10.8], "optB88-vdW": [8.8, 9.5, 9.9], "RPBE": [8.4, 9.1, 9.6], "range": [1.7, 1.4, 1.2], "range_without_RPBE": [1.3, 1.0, 0.9]}}}, "in_rev-vdW-DF2": {"apart": {"Al(C2H5)(EtCp)*": "Al to 4 Al and 1 Ru; C to 1 Al (×3)", "Al(C2H5)*": "Al to 4 Al and 1 Ru; C to 1 Al", "(EtCp)*": "C to 1 Al"}, "along_the_path": {"before": {"eV_against_the_top_on_the_structures_mesh": -0.23, "parting_Al1–C17_Å": 2.07, "bonded": "Al to 4 Al and 1 Ru; C to 1 Al"}, "top": {"eV_against_the_top_on_the_structures_mesh": 0.0, "parting_Al1–C17_Å": 2.55, "bonded": "Al to 4 Al and 1 Ru; C to 1 Al (×2)"}, "after": {"eV_against_the_top_on_the_structures_mesh": -0.1, "parting_Al1–C17_Å": 3.44, "bonded": "Al to 4 Al and 1 Ru; C to 1 Al (×3)"}}, "at_the_top": {"bonds_to_the_slab_Å": {"Al1–Al(s)": [2.55, 2.66, 2.78, 2.89], "Al1–Ru(s)": [2.78], "C2–Al(s)": [2.46], "C21–Al(s)": [2.32]}, "own_bonds_Å": {"Al1–C2": 2.1, "C2–C5": 1.54, "C9–C13": 1.53, "C13–C16": 1.5, "Al1–C17": 2.55, "C16–C17": 1.44, "C17–C19": 1.42, "C19–C21": 1.44, "C16–C23": 1.39, "C21–C23": 1.44}, "bader_charge_e": -0.92, "bader_charges_e": {"Al1": 0.75, "C2": -0.75, "C5": 0.03, "C9": 0.03, "C13": 0.06, "C16": -0.04, "C17": -0.26, "C19": -0.16, "C21": -0.36, "C23": -0.11}, "work_function_eV": {"clean": 3.39, "with_it": 3.41}, "d_band_centre_of_the_bonded_atoms_when_clean_eV": -1.23, "largest_move_of_a_slab_atom_Å": 0.19, "wavenumbers_cm-1": "43i 31 49 54 59 73 94 128 138 160 167 196 202 211 237 251 266 317 414 465 520 571 576 619 628 688 741 764 796 838 874 899 946 964 975 991 1007 1029 1041 1057 1168 1187 1197 1207 1241 1299 1317 1342 1356 1357 1370 1377 1414 1431 1440 1444 1453 1482 2769 2844 2908 2912 2934 2947 2969 2981 2998 3011 3043 3063 3080 3104", "structure_Å": "Al1 0.00 0.00 1.66; C2 -1.87 0.34 2.55; H3 -2.83 0.64 2.07; H4 -1.64 1.26 3.12; C5 -2.19 -0.84 3.49; H6 -2.40 -1.75 2.91; H7 -3.06 -0.63 4.13; H8 -1.34 -1.07 4.15; C9 2.91 -0.19 4.68; H10 1.95 -0.66 4.42; H11 3.61 -0.99 4.97; H12 2.75 0.46 5.56; C13 3.46 0.61 3.49; H14 4.48 0.98 3.72; H15 3.58 -0.09 2.64; C16 2.60 1.77 3.10; C17 1.16 1.79 3.06; H18 0.55 1.13 3.68; C19 0.74 3.08 2.64; H20 -0.27 3.47 2.72; C21 1.91 3.87 2.40; H22 1.90 4.96 2.52; C23 3.04 3.04 2.73; H24 4.08 3.37 2.72; Ru(s) 0.04 0.20 -1.11; Al(s) 0.13 -2.04 0.13; Al(s) 0.08 2.39 0.04; Al(s) 2.22 0.17 0.00; Al(s) -2.14 0.23 0.10; Al(s) 2.14 4.34 0.14"}}, "notes": ["Whatever has over nine atoms other than H is in a wider cell than the rest. Each energy is taken against its own cell's clean slab."], "run_times": ["a search for a fragment's poses with the learned potential PET-MAD (150 atoms): 1,124 s on 16 vCPUs (AMD EPYC).", "a search for a step's saddles with the learned potential PET-MAD (150 atoms): 2,032 s on 16 vCPUs (AMD EPYC).", "rev-vdW-DF2 search for a saddle and its ends in our DFT code, with the learned potential PET-MAD choosing the steps, 2 runs (150 atoms): 545 to 7,395 s each on 16 vCPUs (Intel Xeon).", "rev-vdW-DF2 relaxation of a slab in our DFT code (126 atoms): 84 s on 16 vCPUs (AMD EPYC).", "rev-vdW-DF2 single point on a slab in our DFT code, with a search for lower electronic states, 3 runs (126 to 150 atoms): 52 to 1,213 s each on 16 vCPUs (AMD EPYC, Intel Xeon).", "r²SCAN+rVV10 single point on a slab in our DFT code, with a search for lower electronic states, 2 runs (126 to 150 atoms): 278 to 325 s each on 16 vCPUs (AMD EPYC).", "optB88-vdW single point on a slab in our DFT code, with a search for lower electronic states, 2 runs (126 to 150 atoms): 85 to 91 s each on 16 vCPUs (AMD EPYC).", "RPBE single point on a slab in our DFT code, with a search for lower electronic states, 2 runs (126 to 150 atoms): 63 to 65 s each on 16 vCPUs (AMD EPYC).", "searches for saddles and their ends with a learned potential, and not DFT (150 atoms): 33 s on one shared H100.", "rev-vdW-DF2 force constants of an adsorbate by finite differences in our DFT code, 4 runs (150 atoms): 957 to 2,452 s each on 16 vCPUs (AMD EPYC, Intel Xeon)."]}